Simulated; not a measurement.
{"material": "Pt₃Sn(111) on Si₂N₂O(010) (sinoite structure)", "family": "metal films on covalent crystals", "design": {"metal": "Pt3Sn(111)", "substrate": "Si2N2O(010)"}, "interface": "Pt₃Sn(111) on Si₂N₂O(010) (sinoite structure)", "metal_structure": "L1₂", "model": "A clean film on a clean face, at 0 K. It is strained to a common cell with at least six of its atoms to a layer, and never to a smaller one or a multiple of that, even where the two lattices match, so it usually meets the face at many different sites. The work of adhesion is the work to part them, or twice the metal's surface energy if that is less. The contact angle follows from it by the Young–Dupré equation.", "method": "r²SCAN+rVV10 with PAW at 450 eV, in the DFT code. The learned potential PET-MAD searched for the face's reconstruction and the film's placing, and DFT relaxed the lowest that it found, with the ceramic's lower half held and the film's outer layers rigid. There is no dipole correction. Each material's crystal and surface energy, and an insulator's band edges, were calculated once beforehand, and aren't among this design's timed runs.", "check_against_measurements": {"summary": "This method failed its check. The work of adhesion was compared with published wetting, mostly read at second hand. Nearly all is of liquid drops, whose works were divided by 0.78, the median ratio of the liquids' measured tensions to the calculated surface energies. On 27 pairs, changes were 0.65 J/m² off, where 0.45 was allowed and predicting none gives 0.61, and the values were 0.7 J/m² too high on average, perhaps because the measured faces were oxidised. Changes of metal on one crystal were 0.44 off, against 0.70, and changes of crystal 0.92, against 0.36. The angle was not scored, and the height and the barrier are unchecked. Only six of the listed crystals were compared, and no film of Sb, Bi or a compound.", "properties": {}}, "warnings": ["The film is perfectly ordered, and none of its elements is let gather at a face. Its contact angle is only formal."], "work_of_adhesion_J_per_m2": 2.03, "work_to_part_J_per_m2": 2.03, "work_to_part_before_sides_relax_J_per_m2": 3.27, "work_to_part_by_PET_MAD_J_per_m2": 1.56, "given_back_as_sides_relax_J_per_m2": {"film": 0.09, "ceramic": 1.14}, "contact_angle_degrees": 79, "metal_surface_energy_J_per_m2": 1.71, "ceramic_surface_energy_mean_of_both_faces_J_per_m2": 2.42, "first_layer_above_highest_ceramic_atom_angstrom": 2.02, "first_layer_to_nearest_ceramic_atom": {"Pt–N": {"least_angstrom": 2.13, "mean_angstrom": 3.05, "film_atoms": 9, "film_atoms_near_the_least": 2, "near_means_within_angstrom": 0.35}, "Pt–Si": {"least_angstrom": 2.35, "mean_angstrom": 2.95, "film_atoms": 9, "film_atoms_near_the_least": 4, "near_means_within_angstrom": 0.35}, "Pt–O": {"least_angstrom": 3.24, "mean_angstrom": 3.43, "film_atoms": 9, "film_atoms_near_the_least": 7, "near_means_within_angstrom": 0.35}, "Sn–N": {"least_angstrom": 2.11, "mean_angstrom": 2.36, "film_atoms": 3, "film_atoms_near_the_least": 2, "near_means_within_angstrom": 0.35}, "Sn–Si": {"least_angstrom": 3.15, "mean_angstrom": 3.19, "film_atoms": 3, "film_atoms_near_the_least": 3, "near_means_within_angstrom": 0.35}, "Sn–O": {"least_angstrom": 3.17, "mean_angstrom": 3.26, "film_atoms": 3, "film_atoms_near_the_least": 3, "near_means_within_angstrom": 0.35}}, "in_the_top_angstrom_of_a_cell_of_the_bare_face": "2 N, 2 O and 2 Si", "area_angstrom2": 85.9, "film_principal_strains": [0.0425, -0.0134], "angle_as_laid_between_film_shortest_in_plane_bond_and_face_shortest_repeat_degrees": 31.4, "k_mesh": [3, 3, 1], "electron_barrier_with_HSE06_edges_eV": 4.74, "ceramic_HSE06_gap_on_its_mesh_eV": 6.68, "barrier_range_over_the_middle_atoms_eV": 0.21, "barrier_definition": "The bulk's HSE06 conduction edge, lined up on the electrostatic potential at the slab's middle atoms, less the slab's r²SCAN+rVV10 Fermi level. The range is the span of those atoms' line-ups. That span is between single sites of a thin, relaxed slab, and isn't the mean's error. In 173 test designs the innermost atoms alone moved the mean by at most about 0.25 eV.", "bulk_HSE06_and_r2SCAN_edges_seconds_on_16_CPUs": 11, "crystals": ["Si₂N₂O is indexed in Cmc21, with a = 8.867 Å, b = 5.481 Å, c = 4.845 Å, as DFT relaxed it. It started from the Crystallography Open Database's entry 2000185, which PET-MAD relaxed first.", "Pt₃Sn is indexed in Pm-3m, with a = 4.010 Å, as DFT relaxed it. It started from the Crystallography Open Database's entry 1523555, which PET-MAD relaxed first."], "structure_relaxed_by_PET_MAD": {"cell_angstrom": [[0.0, -9.69, 0.0], [8.867, -4.845, 0.0], [0.0, 0.0, 26.928]], "elements": ["N", "N", "N", "N", "Si", "Si", "Si", "Si", "O", "O", "O", "O", "Si", "Si", "Si", "Si", "N", "N", "N", "N", "N", "N", "N", "N", "Si", "Si", "Si", "Si", "O", "O", "O", "O", "Si", "Si", "Si", "Si", "N", "N", "N", "N", "N", "N", "N", "N", "Si", "Si", "Si", "Si", "O", "O", "O", "O", "Si", "Si", "Si", "Si", "N", "N", "N", "N", "Pt", "Pt", "Pt", "Pt", "Pt", "Pt", "Pt", "Pt", "Pt", "Sn", "Sn", "Sn", "Pt", "Pt", "Pt", "Pt", "Pt", "Pt", "Pt", "Pt", "Pt", "Sn", "Sn", "Sn", "Pt", "Pt", "Pt", "Pt", "Pt", "Pt", "Pt", "Pt", "Pt", "Sn", "Sn", "Sn", "Pt", "Pt", "Pt", "Pt", "Pt", "Pt", "Pt", "Pt", "Pt", "Sn", "Sn", "Sn"], "positions_angstrom": [[2.544, -5.568, 5.5], [2.544, -10.413, 5.5], [6.322, -5.568, 5.5], [6.322, -10.413, 5.5], [2.965, -7.06, 5.893], [2.965, -2.215, 5.893], [5.901, -7.06, 5.892], [5.901, -11.905, 5.892], [4.433, -7.669, 5.568], [4.433, -2.824, 5.568], [8.867, -4.967, 6.425], [8.867, -9.812, 6.425], [1.602, -9.708, 6.689], [1.602, -4.863, 6.689], [7.265, -9.708, 6.689], [7.265, -4.863, 6.689], [2.018, -8.028, 6.904], [2.018, -3.183, 6.904], [6.849, -8.028, 6.904], [6.849, -12.873, 6.904], [6.95, -5.59, 8.267], [6.95, -10.435, 8.267], [1.917, -5.59, 8.267], [1.917, -10.435, 8.267], [7.304, -7.266, 8.415], [7.304, -12.11, 8.415], [1.562, -7.265, 8.415], [1.562, -2.42, 8.415], [0.0, -2.687, 8.77], [0.0, -7.532, 8.77], [4.436, -5.087, 9.184], [4.43, -9.93, 9.181], [6.014, -9.701, 9.52], [6.02, -4.846, 9.521], [2.848, -9.69, 9.521], [2.852, -4.856, 9.522], [6.39, -8.03, 9.636], [6.4, -12.867, 9.659], [2.466, -8.022, 9.659], [2.477, -3.185, 9.636], [2.486, -5.604, 11.04], [2.483, -10.452, 11.031], [6.386, -5.609, 11.03], [6.38, -10.451, 11.038], [2.859, -7.265, 11.174], [2.854, -2.424, 11.136], [6.012, -7.269, 11.136], [6.006, -12.112, 11.174], [4.438, -7.49, 11.38], [4.427, -2.648, 11.382], [8.866, -4.873, 11.671], [8.864, -9.732, 11.653], [1.529, -9.657, 12.244], [1.52, -4.804, 12.242], [7.344, -9.652, 12.242], [7.338, -4.814, 12.246], [2.069, -8.04, 12.459], [2.07, -3.191, 12.429], [6.789, -8.04, 12.431], [6.794, -12.888, 12.458], [7.425, -10.265, 14.5], [4.371, -15.142, 14.635], [10.409, -15.084, 14.508], [10.307, -10.266, 14.5], [7.321, -15.093, 14.507], [4.493, -10.307, 14.642], [8.868, -17.462, 14.704], [5.9, -12.777, 14.373], [2.977, -7.933, 14.372], [8.868, -12.62, 14.541], [5.871, -7.809, 14.347], [2.991, -12.656, 14.345], [7.422, -13.427, 16.844], [4.353, -8.497, 16.779], [10.467, -18.318, 16.816], [10.314, -13.423, 16.845], [7.262, -8.626, 16.812], [4.513, -13.34, 16.777], [8.866, -10.988, 16.88], [5.957, -15.846, 16.864], [2.907, -11.001, 16.864], [8.867, -15.878, 16.845], [5.925, -11.038, 16.792], [2.946, -6.192, 16.788], [10.346, -11.766, 19.113], [7.39, -16.612, 19.113], [4.434, -11.766, 19.113], [7.39, -11.766, 19.113], [4.434, -6.922, 19.113], [10.346, -16.611, 19.113], [8.868, -14.189, 19.113], [5.912, -9.344, 19.113], [2.957, -14.189, 19.113], [8.868, -9.344, 19.113], [5.912, -14.189, 19.113], [2.956, -9.344, 19.113], [7.39, -10.152, 21.428], [4.434, -14.996, 21.428], [10.346, -14.996, 21.428], [10.346, -10.152, 21.428], [7.39, -14.996, 21.428], [4.434, -10.152, 21.428], [8.868, -17.419, 21.428], [5.912, -12.574, 21.428], [2.957, -7.729, 21.428], [8.868, -12.574, 21.428], [5.912, -7.729, 21.428], [2.956, -12.574, 21.428]]}, "structure_relaxed_by_DFT": {"cell_angstrom": [[0.0, -9.69, 0.0], [8.867, -4.845, 0.0], [0.0, 0.0, 26.928]], "elements": ["N", "N", "N", "N", "Si", "Si", "Si", "Si", "O", "O", "O", "O", "Si", "Si", "Si", "Si", "N", "N", "N", "N", "N", "N", "N", "N", "Si", "Si", "Si", "Si", "O", "O", "O", "O", "Si", "Si", "Si", "Si", "N", "N", "N", "N", "N", "N", "N", "N", "Si", "Si", "Si", "Si", "O", "O", "O", "O", "Si", "Si", "Si", "Si", "N", "N", "N", "N", "Pt", "Pt", "Pt", "Pt", "Pt", "Pt", "Pt", "Pt", "Pt", "Sn", "Sn", "Sn", "Pt", "Pt", "Pt", "Pt", "Pt", "Pt", "Pt", "Pt", "Pt", "Sn", "Sn", "Sn", "Pt", "Pt", "Pt", "Pt", "Pt", "Pt", "Pt", "Pt", "Pt", "Sn", "Sn", "Sn", "Pt", "Pt", "Pt", "Pt", "Pt", "Pt", "Pt", "Pt", "Pt", "Sn", "Sn", "Sn"], "positions_angstrom": [[2.544, -5.568, 5.5], [2.544, -10.413, 5.5], [6.322, -5.568, 5.5], [6.322, -10.413, 5.5], [2.965, -7.06, 5.893], [2.965, -2.215, 5.893], [5.901, -7.06, 5.892], [5.901, -11.905, 5.892], [4.433, -7.669, 5.568], [4.433, -2.824, 5.568], [8.867, -4.967, 6.425], [8.867, -9.812, 6.425], [1.602, -9.708, 6.689], [1.602, -4.863, 6.689], [7.265, -9.708, 6.689], [7.265, -4.863, 6.689], [2.018, -8.028, 6.904], [2.018, -3.183, 6.904], [6.849, -8.028, 6.904], [6.849, -12.873, 6.904], [6.95, -5.59, 8.267], [6.95, -10.435, 8.267], [1.917, -5.59, 8.267], [1.917, -10.435, 8.267], [7.304, -7.266, 8.415], [7.304, -12.11, 8.415], [1.562, -7.265, 8.415], [1.562, -2.42, 8.415], [0.0, -2.687, 8.77], [0.0, -7.532, 8.77], [4.436, -5.106, 9.163], [4.431, -9.951, 9.163], [6.007, -9.707, 9.506], [6.011, -4.848, 9.505], [2.856, -9.693, 9.505], [2.859, -4.862, 9.506], [6.371, -8.03, 9.628], [6.383, -12.866, 9.655], [2.485, -8.021, 9.655], [2.497, -3.185, 9.628], [2.512, -5.606, 11.039], [2.512, -10.453, 11.029], [6.358, -5.608, 11.029], [6.358, -10.452, 11.04], [2.866, -7.272, 11.169], [2.866, -2.427, 11.119], [6.004, -7.272, 11.118], [6.004, -12.117, 11.17], [4.44, -7.524, 11.436], [4.431, -2.679, 11.437], [8.868, -4.905, 11.616], [8.868, -9.735, 11.626], [1.522, -9.673, 12.216], [1.524, -4.816, 12.221], [7.346, -9.66, 12.22], [7.347, -4.829, 12.217], [2.034, -8.046, 12.436], [2.063, -3.196, 12.403], [6.806, -8.041, 12.403], [6.837, -12.891, 12.438], [7.447, -10.287, 14.483], [4.357, -15.129, 14.596], [10.417, -15.106, 14.492], [10.289, -10.288, 14.484], [7.315, -15.109, 14.493], [4.511, -10.282, 14.595], [8.868, -17.494, 14.633], [5.946, -12.767, 14.373], [2.92, -7.921, 14.371], [8.866, -12.634, 14.432], [5.849, -7.8, 14.267], [3.016, -12.642, 14.27], [7.44, -13.392, 16.784], [4.337, -8.465, 16.71], [10.501, -18.28, 16.734], [10.295, -13.391, 16.784], [7.229, -8.587, 16.73], [4.529, -13.309, 16.709], [8.866, -10.937, 16.847], [5.945, -15.801, 16.826], [2.92, -10.958, 16.824], [8.867, -15.871, 16.774], [5.924, -11.005, 16.76], [2.943, -6.16, 16.76], [10.345, -11.757, 19.048], [7.39, -16.602, 19.048], [4.434, -11.757, 19.048], [7.389, -11.757, 19.048], [4.434, -6.912, 19.048], [10.345, -16.602, 19.048], [8.867, -14.18, 19.048], [5.912, -9.335, 19.048], [2.956, -14.18, 19.048], [8.867, -9.335, 19.048], [5.912, -14.18, 19.048], [2.956, -9.335, 19.048], [7.39, -10.142, 21.363], [4.434, -14.987, 21.363], [10.345, -14.987, 21.363], [10.345, -10.142, 21.363], [7.389, -14.987, 21.363], [4.434, -10.142, 21.363], [8.867, -17.41, 21.363], [5.912, -12.565, 21.363], [2.956, -7.72, 21.363], [8.867, -12.565, 21.363], [5.912, -7.72, 21.363], [2.956, -12.565, 21.363]]}, "run_times": ["search of a film's placings with PET-MAD (108 atoms): 89 s on 16 vCPUs (AMD EPYC).", "r²SCAN+rVV10 relaxation of a slab, 5 runs (48 to 108 atoms): 58 to 934 s each on 16 vCPUs (AMD EPYC, Intel Xeon).", "r²SCAN+rVV10 levels of a slab (108 atoms): 108 s on 16 vCPUs (Intel Xeon)."]}